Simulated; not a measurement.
{"formula": "K2NiMo2O8", "space_group": "Cmce", "property": "electric field gradients and quadrupole couplings", "method": {"name": "r²SCAN+U (U = 2.4 eV on Ni and 2.7 eV on Mo)", "program": "our DFT code", "known_error": "In our tests on 74 crystals, none a known magnet or with a U, 83 quadrupole couplings lay typically 10% from the measured ones, but small ones can be far off, and in four salts with nearly degenerate d orbitals Fe's Mössbauer splittings were mostly 1.6 to 3 times too large."}, "notes": ["The gradients are for atoms at rest. Vzz is the tensor's principal value of largest size. A coupling is the size of eQVzz/h, for the isotope's tabulated quadrupole moment Q (Stone, IAEA, INDC(NDS)-0833, 2021). A site's number counts its element's sites in the structure's order.", "The gradient at Ni is less sure than the known error says. In our repeats of gradients over 0.3 × 10²¹ V/m² that passed our other checks, our DFT code's and VASP's sizes differed by over a quarter at 17 of 48 sites of Ni and 12 of 44 of Ir, against 4% of all others.", "The gradients are those of the magnetic state, whose order, uneven filling of the orbitals or slight distortion can give a site a gradient or an asymmetry that the structure's symmetry forbids. Where it makes a site's atoms differ, the largest is given. An NQR line leaves out the hyperfine field of that order, which would split it.", "The remaining notes are on the crystal's structure and ground state.", "In our tests on oxides of divalent Mn or Ni, the gap in r²SCAN with a U was mostly too narrow, by up to 1.8 eV.", "r²SCAN+U can choose the wrong magnetic order, or give one to a crystal that really has none."], "caution": "Some of these results are doubtful; see the notes after them.", "structure": {"cell": {"a": 8.467, "b": 19.031, "c": 10.88}, "sites": [["K", "8e", 0.25, 0.2135, 0.25], ["K", "8f", 0, 0.1306, 0.5688], ["Ni", "8d", 0.1789, 0, 0], ["Mo", "8f", 0, 0.0304, 0.2831], ["Mo", "8f", 0, 0.1571, 0.9686], ["O", "8f", 0, 0.0029, 0.8731], ["O", "8f", 0, 0.1221, 0.2923], ["O", "8f", 0, 0.1843, 0.8137], ["O", "8f", 0, 0.233, 0.0604], ["O", "16g", 0.1627, 0.0028, 0.6358], ["O", "16g", 0.1759, 0.1091, 0.004]], "relaxed_in": "r²SCAN+U (U = 2.4 eV on Ni and 2.7 eV on Mo)", "starting_structure": "a measured one from the Crystallography Open Database"}, "values": {"sites": {"K1": {"Vzz_1e21_V_per_m2": -2.35, "asymmetry": 0.85, "Vzz_axis": "at 42° to its shortest bond (to O)", "isotope": "39K", "quadrupole_coupling_size_MHz": 3.42, "highest_NQR_line_MHz": 1.9}, "K2": {"Vzz_1e21_V_per_m2": -1.24, "asymmetry": 0.77, "Vzz_axis": "along b (towards a neighbouring O)", "isotope": "39K", "quadrupole_coupling_size_MHz": 1.81, "highest_NQR_line_MHz": 0.992}, "Ni": {"Vzz_1e21_V_per_m2": 0.71, "asymmetry": 0.54, "isotope": "61Ni", "quadrupole_coupling_size_MHz": 2.77, "highest_NQR_line_MHz": 1.45}, "Mo1": {"Vzz_1e21_V_per_m2": 7.17, "asymmetry": 0.56, "isotope": "95Mo", "quadrupole_coupling_size_MHz": 3.81, "highest_NQR_line_MHz": 1.08}, "Mo2": {"Vzz_1e21_V_per_m2": 4.74, "asymmetry": 0.09, "isotope": "95Mo", "quadrupole_coupling_size_MHz": 2.52, "highest_NQR_line_MHz": 0.755}, "O1": {"Vzz_1e21_V_per_m2": 3.74, "asymmetry": 0.86, "isotope": "17O", "quadrupole_coupling_size_MHz": 2.32, "highest_NQR_line_MHz": 0.626}, "O2": {"Vzz_1e21_V_per_m2": 0.78, "asymmetry": 0.01, "isotope": "17O", "quadrupole_coupling_size_MHz": 0.483, "highest_NQR_line_MHz": 0.145}, "O3": {"Vzz_1e21_V_per_m2": 1.27, "asymmetry": 0.55, "isotope": "17O", "quadrupole_coupling_size_MHz": 0.785, "highest_NQR_line_MHz": 0.224}, "O4": {"Vzz_1e21_V_per_m2": 1.46, "asymmetry": 0.97, "isotope": "17O", "quadrupole_coupling_size_MHz": 0.905, "highest_NQR_line_MHz": 0.241}, "O5": {"Vzz_1e21_V_per_m2": 3.46, "asymmetry": 0.31, "isotope": "17O", "quadrupole_coupling_size_MHz": 2.14, "highest_NQR_line_MHz": 0.63}, "O6": {"Vzz_1e21_V_per_m2": 3.16, "asymmetry": 0.7, "isotope": "17O", "quadrupole_coupling_size_MHz": 1.96, "highest_NQR_line_MHz": 0.545}}}, "ground_state": {"method": "r²SCAN+U", "program": "our DFT code", "energy_above_hull_meV_per_atom": 4, "magnetic_order": "antiferromagnetic"}, "notes_on_the_results": {"notes": ["Where the asymmetry is near 1, Vzz's sign and axis say little."]}, "run_times": {"this_property": ["Our DFT code, r²SCAN+U single point with electric field gradients (52 atoms, 48 k-points, spin-polarised): 2.7 min on 16 vCPUs (AMD EPYC)."]}}